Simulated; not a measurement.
{"fragment": "CH3CH(CH2)CH3", "formula": "C4H9", "abbreviations": {"CH3CH(CH2)CH3": "isobutyl, C4H9"}, "face": "IrAl(110)", "about": "Part of a network of reactions for the thermal atomic layer deposition of IrAl on itself. The slab was cut from the crystal at rev-vdW-DF2's lattice (a = 3.006 Å), and is 6.5 Å thick, with its lowest 50% of atoms held and Al and Ir outermost. In rev-vdW-DF2 it had the lowest surface energy, by only 1 to 3%, of 8 endings of 5 low-index faces that aren't polar, each in its smallest cell, at chemical potentials midway between those of the film's equilibria with its two neighbouring solids. In rev-vdW-DF2's tests of this slab with Cl, CO and an adatom, a finer k-mesh than the energies' moved an energy of adsorption by up to 0.04 eV (2.2%), a wider cell (where the site was the same) by 0.02 eV (1.0%), and more held layers by 0.08 eV (4.1%), where the percentages are of those energies' mean size.", "method": "Plane-wave PAW DFT. rev-vdW-DF2 made the structures and vibrations, from starts that learned potentials proposed, and r²SCAN+rVV10, optB88-vdW and RPBE are single points on those structures. optB88-vdW is close kin to rev-vdW-DF2, so their agreement shows little, and RPBE has no dispersion, so it binds large fragments too weakly. A star marks what is adsorbed. Each fragment is alone in its cell on a clean face, where a film that grows is crowded and rough. Energies are electronic, with no zero-point energy unless they say so. The slab is Al32Ir32, with its lowest 32 atoms held, in a cell of 1.02 nm² by 25 Å, with a dipole correction. Its k-mesh is 2×2 shifted for structures and 3×3 for energies, which are extrapolated from a Gaussian smearing of 0.2 eV. Each energy had a search for lower electronic states. rev-vdW-DF2's also tested for a magnet, and the other methods have spin only where it found one. Free molecules and solids were relaxed in rev-vdW-DF2 too, in cells and meshes of their own, and each method has one cutoff for them and the slab. Atoms count as bonded within 1.22 times the sum of their covalent radii plus 0.1 Å, and hollows of different stacking aren't told apart. Wavenumbers are with the slab held still, so by the reduced mass the stretch of a bond to one of its atoms is too low, by up to about half where that atom is much the lighter.", "search": "The learned potential PET-MAD relaxed 112 starts, which were made by docking it at random sites. It then tried 64 changes to the lowest. Another learned potential relaxed 144 more starts. DFT relaxed 5 of the proposed structures.", "known_errors": ["Against 9 binding energies of H, O and small molecules on Ru, Rh and Ir, derived from measurements, the mean absolute error was 0.33 eV (29% of the mean size) in rev-vdW-DF2, 0.49 (43%) in r²SCAN+rVV10, 0.33 (29%) in optB88-vdW and 0.29 (25%) in RPBE. In rev-vdW-DF2, all of them were too strong. RPBE's error is mostly that of NH₃ and two alkanes, which it binds too weakly or not at all. In rev-vdW-DF2, 7 differences between them of over 0.2 eV (0.61 on average) were 25% off, and 100% had the right sign. So rev-vdW-DF2 missed our pass mark (0.2 eV and 25%, with differences under 50% off and 85% right in sign). Trends between faces are barely tested. No measured case had a halogen, a precursor or a large ligand, or was on Mo or a compound.", "A random 75 early fragments were searched again, about three times as hard and from another seed. In rev-vdW-DF2 that found a state over 0.1 eV lower (3% of a mean formation energy) in 6 of them, by at most 0.8 eV. The larger ones among them had had about 50 to 65 starts on PET-MAD, where later ones have 112."], "first_starts_that_became_something_else_on_PET-MAD": {"cyclo[CH(CH3)CH2CH2]* + H*": 1}, "formation_energy_eV": {"reaction": "4 CH4(g) → CH3CH(CH2)CH3* + 3.5 H2(g)", "rev-vdW-DF2": 2.08, "r²SCAN+rVV10": 2.3, "optB88-vdW": 2.08, "RPBE": 3.38, "range": "1.30 eV, 53% of their mean size (0.22 eV without RPBE)", "signs": "agree"}, "in_rev-vdW-DF2": {"bonded": "C to 1 Ir", "bonds_to_the_slab_Å": {"C1–Ir(s)": [2.19]}, "own_bonds_Å": {"C1–C4": 1.54, "C4–C6": 1.54, "C4–C10": 1.52}, "bader_charge_e": -0.17, "bader_charges_e": {"C1": -0.14, "C4": 0.08, "C6": 0.02, "C10": 0.0}, "work_function_eV": {"clean": 5.22, "with_it": 4.78}, "d_band_centre_of_the_bonded_atoms_when_clean_eV": -1.69, "largest_move_of_a_slab_atom_Å": 0.15, "wavenumbers_cm-1": "12i 60 78 119 171 224 248 287 382 406 559 696 806 872 919 940 1004 1053 1124 1153 1179 1271 1293 1322 1354 1359 1401 1423 1441 1444 2616 2814 2908 2930 2948 2964 2996 3004 3008", "poses_and_their_eV_above_it_on_the_structures_mesh": [["C to 1 Ir", 0.0], ["C to 1 Ir", 0.04], ["C to 1 Ir", 0.07]], "structure_Å": "C1 0.00 0.00 2.10; H2 0.83 -0.65 2.45; H3 0.31 1.03 2.34; C4 -1.25 -0.36 2.91; H5 -2.14 0.15 2.47; C6 -1.10 0.20 4.34; H7 -0.97 1.29 4.33; H8 -1.98 -0.03 4.95; H9 -0.22 -0.24 4.83; C10 -1.53 -1.85 2.98; H11 -1.70 -2.28 1.95; H12 -0.68 -2.40 3.41; H13 -2.44 -2.08 3.55; Ir(s) -0.05 -0.07 -0.09"}, "run_times": ["a search for a fragment's poses with the learned potential PET-MAD (77 atoms): 301 s on 16 vCPUs (AMD EPYC).", "relaxations with a learned potential, and not DFT (77 atoms): 21 s on one shared H100.", "rev-vdW-DF2 relaxation of a slab, 6 runs (64 to 77 atoms): 18 to 214 s each on 16 vCPUs (AMD EPYC, Intel Xeon).", "rev-vdW-DF2 single point on a slab, with a search for lower electronic states, 3 runs (64 to 77 atoms): 13 to 184 s each on 16 vCPUs (AMD EPYC).", "r²SCAN+rVV10 single point on a slab, with a search for lower electronic states, 2 runs (64 to 77 atoms): 79 to 89 s each on 16 vCPUs (AMD EPYC).", "optB88-vdW single point on a slab, with a search for lower electronic states, 2 runs (64 to 77 atoms): 30 to 34 s each on 16 vCPUs (AMD EPYC).", "RPBE single point on a slab, with a search for lower electronic states, 2 runs (64 to 77 atoms): 19 to 27 s each on 16 vCPUs (AMD EPYC).", "rev-vdW-DF2 force constants of an adsorbate by finite differences in the DFT code, 3 runs (77 atoms): 248 to 941 s each on 16 vCPUs (AMD EPYC, Intel Xeon)."]}